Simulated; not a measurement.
{"formula": "Ba2NiMoO6", "space_group": "Fm-3m", "property": "phonon spectrum", "method": {"name": "harmonic phonons by finite displacements in r²SCAN+U", "program": "The DFT code for the forces and phonopy 4.13 for the interpolation, with our own scripts for the force constants and sums", "known_error": "In our tests of r²SCAN on magnetic insulators, mostly with a U, the highest optical frequency at Γ, without any longitudinal shift, was typically 1% from the measured one and at worst 35% (17 crystals), and the entropy, which lacks the spins' part, up to 22% too low (4)."}, "notes": ["The force constants are from frozen waves at 4 distinct wavevectors, on a superlattice that is at least 11 Å across.", "Its magnetic state has less symmetry than its space group, as has any distortion that comes with it, which can split modes, and where it makes two kinds of one named point, the softer is listed.", "The LO–TO splitting is from Born charges and ε∞ found by perturbation theory with PBEsol+U, on the crystal as relaxed in PBEsol+U, with a U of 4.38 eV on Mo and 6.2 eV on Ni, so the longitudinal modes and the highest frequency are less sure than the rest.", "The sums over the modes are given whether or not the crystal survives to each temperature, and leave out anharmonicity, thermal expansion and the spins' part.", "An instability between the calculated wavevectors could be missed, as could a weak one to a uniform strain.", "The Debye temperature is that of a Debye spectrum with the same mean frequency, and can lie far from the usual one, which rests on the sound waves.", "The dispersion's lines are in the reciprocal axes of the conventional cell, and run from Γ up to the wave that doubles the primitive cell. A point with * is interpolated, which is least sure for the lowest branches, and can make a real mode imaginary. At ζ = 0 the longitudinal modes have their shift for that direction. The moments make some equivalent directions unlike. Each line is only one of those, and its indices don't say which.", "The remaining notes are on the crystal's structure and ground state.", "In our tests on oxides of divalent Mn or Ni, the gap in r²SCAN with a U was mostly too narrow, by up to 1.8 eV.", "r²SCAN+U can choose the wrong magnetic order, or give one to a crystal that really has none."], "structure": {"cell": {"a": 8.068}, "sites": [["Ba", "8c", 0.25, 0.25, 0.25], ["Ni", "4a", 0, 0, 0], ["Mo", "4b", 0.5, 0.5, 0.5], ["O", "24e", 0.2613, 0, 0]], "relaxed_in": "r²SCAN+U (U = 2.4 eV on Ni and 2.7 eV on Mo)", "starting_structure": "a measured one from the Crystallography Open Database"}, "values": {"has_imaginary_modes": false, "highest_frequency_cm-1": 778, "optical_frequencies_at_gamma_cm-1": [123, 123, 123, 146, 146, 146, 150, 150, 150, 222, 223, 223, 282, 282, 283, 350, 351, 351, 434, 434, 434, 525, 525, 554, 554, 554, 778], "frequencies_at_zone_boundary_cm-1": {"L": [83, 83, 97, 103, 103, 122, 167, 167, 180, 180, 207, 208, 216, 245, 245, 247, 311, 311, 370, 370, 418, 418, 454, 465, 497, 497, 566, 566, 725, 761], "X": [92, 92, 97, 98, 98, 149, 149, 150, 171, 174, 206, 214, 214, 257, 257, 296, 297, 314, 393, 394, 398, 398, 450, 469, 529, 541, 541, 571, 678, 756]}, "dispersion_cm-1": {"(ζ, 0, 0)": {"ζ = 0": [0, 0, 0, 123, 123, 123, 146, 146, 150, 150, 150, 157, 222, 223, 263, 282, 282, 283, 351, 351, 434, 434, 434, 446, 525, 525, 554, 554, 688, 778], "ζ = 1/2*": [70, 70, 109, 111, 111, 111, 148, 148, 160, 177, 191, 191, 222, 234, 235, 290, 291, 298, 361, 362, 425, 425, 450, 451, 528, 536, 549, 549, 691, 771], "ζ = 1": [92, 92, 97, 98, 98, 149, 149, 150, 171, 174, 206, 214, 214, 257, 257, 296, 297, 314, 393, 394, 398, 398, 450, 469, 529, 541, 541, 571, 678, 756]}, "(ζ, ζ, 0)": {"ζ = 0": [0, 0, 0, 123, 123, 123, 146, 146, 150, 150, 150, 157, 222, 223, 263, 282, 282, 283, 351, 351, 434, 434, 434, 446, 525, 525, 554, 554, 688, 778], "ζ = 1/2*": [73, 88, 96, 108, 111, 126, 157, 169, 181, 182, 196, 200, 222, 234, 240, 278, 298, 323, 363, 371, 414, 421, 454, 459, 496, 530, 552, 566, 708, 763], "ζ = 1": [92, 92, 97, 98, 98, 149, 149, 150, 171, 174, 206, 214, 214, 257, 257, 296, 297, 314, 393, 394, 398, 398, 450, 469, 529, 541, 541, 571, 678, 756]}, "(ζ, ζ, ζ)": {"ζ = 0": [0, 0, 0, 123, 123, 123, 146, 146, 150, 150, 150, 157, 222, 223, 263, 282, 282, 283, 350, 351, 434, 434, 434, 446, 525, 525, 554, 554, 688, 778], "ζ = 1/4*": [54, 54, 104, 110, 116, 116, 154, 154, 157, 172, 172, 174, 230, 231, 252, 269, 299, 299, 355, 356, 429, 429, 444, 456, 512, 512, 560, 560, 702, 774], "ζ = 1/2": [83, 83, 97, 103, 103, 122, 167, 167, 180, 180, 207, 208, 216, 245, 245, 247, 311, 311, 370, 370, 418, 418, 454, 465, 497, 497, 566, 566, 725, 761]}}, "density_of_states": {"bin_width_cm-1": 40, "percent_of_modes": [0, 2, 15, 6, 13, 10, 5, 8, 2, 6, 7, 7, 4, 6, 3, 0, 0, 3, 2, 2]}, "mean_frequency_cm-1": 312, "mean_frequency_by_element_cm-1": {"Ba": 113, "Ni": 199, "Mo": 275, "O": 404}, "debye_temperature_of_the_mean_frequency_K": 599, "widest_gap_cm-1": 107, "branch_groups": [{"branches": 18, "range_cm-1": [0, 326], "kinetic_energy_percent": {"O": 41, "Ba": 33, "Ni": 16, "Mo": 10}}, {"branches": 6, "range_cm-1": [350, 469], "kinetic_energy_percent": {"O": 84, "Mo": 15}}, {"branches": 4, "range_cm-1": [495, 571], "kinetic_energy_percent": {"O": 94}}, {"branches": 1, "range_cm-1": [678, 726], "kinetic_energy_percent": {"O": 91}}, {"branches": 1, "range_cm-1": [753, 778], "kinetic_energy_percent": {"O": 99}}], "zero_point_energy_meV_per_atom": 58.1, "vibrational_free_energy_meV_per_atom": {"50 K": 58, "100 K": 56, "200 K": 45, "298 K": 26, "600 K": -70, "1000 K": -254}, "vibrational_entropy_J_per_K_mol_atoms": {"50 K": 1.5, "100 K": 5.9, "200 K": 15.0, "298 K": 22.3, "600 K": 37.8, "1000 K": 50.0}, "isochoric_heat_capacity_J_per_K_mol_atoms": {"50 K": 3.6, "100 K": 9.4, "200 K": 16.7, "298 K": 20.1, "600 K": 23.5, "1000 K": 24.4}, "isochoric_specific_heat_at_298_K_J_per_g_K": 0.383, "mean_on_site_force_constant_N_per_m": {"Ba": 119, "Ni": 149, "Mo": 555, "O": 181}, "rms_displacement_along_one_axis_at_298_K_Å": {"Ba": 0.074, "Ni": 0.067, "Mo": 0.055, "O": 0.08}, "rms_displacement_along_one_axis_at_0_K_Å": {"Ba": 0.035, "Ni": 0.04, "Mo": 0.03, "O": 0.057}}, "ground_state": {"method": "r²SCAN+U", "program": "dft", "energy_above_hull_meV_per_atom": 0, "magnetic_order": "antiferromagnetic"}, "notes_on_the_results": {"notes": ["The optical frequencies at Γ are without the shift of the longitudinal modes, which takes none above the highest.", "The zone's boundary is listed only where a wave doubles the cell. The softest mode there has 76% of its kinetic energy on Ba and 16% on Mo, and moves the atoms mostly across the wavevector. Ba moves furthest.", "The forces are those of its calculated antiferromagnetic order at 0 K."]}, "run_times": {"this_property": ["r²SCAN+U single point (20 atoms, 64 k-points, spin-polarised): 25 s on 4 vCPUs (AMD EPYC).", "r²SCAN+U single point, 34 runs (spin-polarised): from 23 s (20 atoms, 64 k-points) to 62 s (40 atoms, 32 k-points) on 16 vCPUs (AMD EPYC), summing to 23 min.", "PBEsol+U single point, 2 runs (20 atoms, spin-polarised): 12 s (32 k-points) and 36 s (196 k-points) on 4 vCPUs (AMD EPYC).", "PBEsol+U relaxation (20 atoms, 32 k-points, spin-polarised, 5 steps): 18 s on 4 vCPUs (AMD EPYC).", "PBEsol+U single point with band energies, 3 runs (20 atoms, 196 k-points, spin-polarised): from 17 s (bands at 22 k-points) to 24 s (bands at 47 k-points) on 16 vCPUs (AMD EPYC), summing to 58 s.", "PBEsol+U DFPT permittivity and Born charges with their ground state (20 atoms, 64 k-points, 128-point k-mesh for the field's response in a reduced basis, spin-polarised): 2.8 min on 16 vCPUs (AMD EPYC).", "phonopy, phonon spectrum and thermal properties from given force constants (10 atoms): 6 s on 4 vCPUs (AMD EPYC).", "phonopy, phonon density of states from given force constants (10 atoms): 4 s on 4 vCPUs (AMD EPYC).", "phonopy, phonon dispersion from given force constants (10 atoms): 2 s on 4 vCPUs (AMD EPYC).", "Together these used 7.4 vCPU-hours."]}}